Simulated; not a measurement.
{"formula": "SiI4", "space_group": "Pa-3", "property": "relaxed structure and ground state", "method": {"name": "LAK", "program": "VASP 6.6.1", "in_general": "The crystal is relaxed with density functional theory in VASP, a plane-wave PAW code, using LAK, a meta-GGA functional, with spin. DFT starts from a learned potential's guess (PET-MAD or PET-OMat) where that lies near the starting structure, and from the starting structure too where the guess goes far. A few collinear magnetic orders are tried wherever a moment survives, and the relaxation keeps the starting symmetry unless such an order lowers it. All this is at 0 K, for perfectly ordered crystals, without zero-point energy, spin–orbit coupling, a Hubbard U or long-range dispersion forces. VASP gives the energies, forces and stresses, and our own optimiser moves the atoms and the cell, with the stress corrected for the finite cutoff.", "caveats": ["Spin–orbit coupling, which is left out, may narrow this gap. In our tests on 207 iodides, pooled over methods from PBE and r²SCAN to hybrids and G₀W₀, it took 0.2 eV off the gap in the median, and up to 0.5."]}, "values": {"volume_Å3_per_atom": 44.54, "density_g_per_cm3": 3.99, "formation_energy_eV_per_atom": -0.374, "band_gap_eV": 3.23, "least_direct_gap_eV": 3.23, "magnetic_order": "none"}, "structure": {"cell": {"a": 12.123}, "sites": [["Si", "8c", 0.1308, 0.1308, 0.1308], ["I", "8c", 0.2477, 0.2477, 0.2477], ["I", "24d", 0.008, 0.2486, 0.0199]], "relaxed_in": "LAK", "starting_structure": "a measured one from the Crystallography Open Database", "before_relaxation": {"space_group": "Pa-3", "cell": {"a": 11.98}, "sites": [["Si", "8c", 0.1307, 0.1307, 0.1307], ["I", "8c", 0.2471, 0.2471, 0.2471], ["I", "24d", 0.0081, 0.248, 0.02]]}}, "measured": ["Measured at an unlisted temperature: a = 11.980 Å (Monatshefte für Chemie 131, 813, 2000; COD 1525681). The relaxed volume is 3.6% larger. In the measured cell, the relaxed fractional coordinates put every atom within 0.02 Å of its measured place."], "notes_on_the_results": {"notes": ["Relaxed SiI₄: space group Pa-3, 40 atoms in the primitive cell, 44.54 Å³ per atom, 3.99 g/cm³", "Neighbours: Si has 4 I (1 at 2.45 and 3 at 2.46 Å) [SiI₄ tetrahedron]. I1 has 1 Si at 2.45 Å. I2 has 1 Si at 2.46 Å.", "The strongest bonds, judged by their lengths, form separate SiI₄ groups, and the shortest contact between those is I–I at 4.23 Å.", "Formation energy: −0.374 eV per atom, from Si (space group Fd-3m) and solid I₂ (space group Cmce).", "Magnetism: no moments survive from a start with parallel spins.", "Band gap (LAK): 3.23 eV, direct, at Γ. Spin–orbit coupling, which is left out, may narrow this gap. In our tests on 207 iodides, pooled over methods from PBE and r²SCAN to hybrids and G₀W₀, it took 0.2 eV off the gap in the median, and up to 0.5."]}, "run_times": {"this_calculation": ["VASP, LAK single point (40 atoms, 4 k-points, spin-polarised, light settings): 12 min on 4 vCPUs (AMD EPYC).", "The learned potential PET-OMat, finite-difference Hessian to precondition DFT's relaxation, 2 runs (40 atoms): 10 to 11 s each on 4 vCPUs.", "VASP, LAK relaxation, 2 runs (40 atoms): 17 min (3×3×3 k-mesh, 3 steps) and 22 min (4 k-points, 5 steps) on 16 vCPUs.", "VASP, LAK single point with band energies (40 atoms, 2×2×2 k-mesh, bands at 8 k-points): 18 min on 16 vCPUs (Intel Xeon).", "Together these used 16 vCPU-hours."]}}